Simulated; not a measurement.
{"formula": "MgAgIn", "space_group": "I4mm", "property": "orbital make-up of the electronic states", "method": {"name": "r²SCAN, with Löwdin's projections of the states", "program": "our DFT code", "known_error": "In our tests on 61 crystals, our DFT code and VASP agreed within 0.05 eV on a centre and 1 point on a share nine times in ten, but another choice of orbitals often changes a share by 10 to 60% of itself, and typically moves a centre by 0.1 eV, or by 0.3 for an early metal's d and 0.7 for a metal's p."}, "notes": ["Our DFT code projects the states on free atoms' orbitals, made orthogonal by Löwdin's method, and our own script averages over energy, so counts and shares are approximate.", "A shell's centre is the mean energy of the middle 80% of its filled states, over all its element's atoms, and its marks are the means around their 10% and 90% points. Its count includes its share of the bonds, so a formally empty shell has one too.", "Energies are from the Fermi level, and states are counted down to −12 eV, or −17 for In 5s and In 5p. A shell may have gaps between its marks, so its centre is a mean and needn't be a level. Weight in a distant band can pull a mark far out, and the centre too.", "Densities of states are of both spins, and are converged to about 5%, except beside narrow peaks and in dips. Those at the Fermi level are averaged over about 0.1 eV, so beside a steep edge they take in its tail.", "The rest of the states lies in shells that aren't named, such as most elements' outer s, or in no orbital, as between the atoms. Most metals' empty p shells aren't projected on, so their neighbours' counts and shares take in part of that weight.", "These states are calculated without spin–orbit coupling, which would split In 5p."], "values": {"filled_shells": {"Ag 4d": {"electrons_per_atom": 9.8, "centre_eV": -5.55, "lower_mark_eV": -6.1, "upper_mark_eV": -4.8}, "In 5s": {"electrons_per_atom": 1.5, "centre_eV": -5.84, "lower_mark_eV": -8.4, "upper_mark_eV": -1.6}, "In 5p": {"electrons_per_atom": 2.9, "centre_eV": -3.11, "lower_mark_eV": -6.6, "upper_mark_eV": -0.7}}, "states_at_the_fermi_level_per_eV_per_atom": 0.26, "mean_states_per_eV_per_atom_in_ranges_from_the_fermi_level": {"−1.5 to 0 eV": 0.27, "−0.3 to 0 eV": 0.24, "0 to 0.3 eV": 0.28, "0 to 1.5 eV": 0.34}, "shares_at_the_fermi_level_percent": {"In 5p": 52, "In 5s": 12, "Ag 4d": 7, "the rest": 29}, "states_at_the_fermi_level_per_eV_per_atom_of_its_element": {"Ag 4d": 0.051, "In 5s": 0.095, "In 5p": 0.4}}, "structure": {"cell": {"a": 3.691, "c": 8.909}, "sites": [["Mg", "2a", 0, 0, 0], ["Ag", "2a", 0, 0, 0.3412], ["In", "2a", 0, 0, 0.6743]], "relaxed_in": "r²SCAN", "starting_structure": "a calculated one from the Alexandria database"}, "ground_state": {"method": "r²SCAN", "program": "our DFT code", "energy_above_hull_meV_per_atom": 44, "magnetic_order": "none"}, "notes_on_the_results": {"notes": ["Within 1.5 eV of the Fermi level the density of states, per eV and atom and averaged over about 0.1 eV, is highest (0.42) at +1.00 eV. Within 1.5 eV of the Fermi level it is lowest (0.23) at −0.35 eV.", "The remaining notes are on the crystal's structure and ground state.", "The crystal lies 44 meV per atom above another structure of this formula, one from Alexandria in space group P-62m."]}, "run_times": {"this_property": ["Our DFT code, r²SCAN single point with density of states (3 atoms, 10×10×10 k-mesh, 19×19×19 k-mesh for the density of states): 50 s on 4 vCPUs (Intel Xeon)."]}}